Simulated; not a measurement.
{"material": "amorphous GeMgO₃ on 4H-SiC", "family": "amorphous insulators on GaN and silicon carbide", "design": {"channel": "4H-SiC", "host": "Ge", "guest": "Mg", "share": 0.5, "nitrogen": 0}, "what": "one periodic stack of amorphous GeMgO₃ and 4H-SiC(0001), with two interfaces", "formula": "Mg22C120Ge22H24O78Si120", "method": "Quenched from the melt with the learned potential PET-MAD, and partly relaxed in r²SCAN with the channel's inner planes held. The barriers use this stack's line-up, HSE06 edges for the channel, and dielectric-dependent PBE0 edges for the vibrating glass. The channel is two mirrored halves, whose backs are capped with hydrogen and face each other across a gap.", "check_against_measurements": {"summary": "Barriers for holes were compared with 18 photoemission values from three groups, mostly of simple oxides on GaN. A change of insulator within one group's values was 0.63 eV off, against 1.03 eV for predicting no change, but among the metal oxides alone it was hardly better than predicting no change. Barriers for electrons failed the same check (1.6 eV off, no better than no change), and oxynitrides, the interface's own dipole and the other properties are unchecked.", "properties": {"barrier for holes": {"bar": "missed, with an error in a change of 0.63 eV, where 0.5 was allowed and predicting no change gives 1.03", "least_change_taken_as_resolved": "0.65 eV"}}, "failed": {"barrier for electrons": "an error in a change of 1.63 eV, against a bar of 0.50 and 1.60 for predicting no change"}}, "known_limit": "Against 12 measured cases on GaN and SiC, ten of this method's conduction edges were within about 0.8 eV, as often high as low. MgO's was about 3 eV too low, and that of an oxide of Al and Ti 1.5 eV too high. So a change in the barrier for electrons between insulators was no better than predicting none.", "caveats": ["By our own rule, a cell is partly crystallised if its cations' strongest Bragg peak is over half a perfect crystal's. Glassy ones have 0.15 to 0.4 of it, and some lie between.", "The hybrid's gaps of these glasses can miss those of real films by about 2 eV either way. Silica's is 9.9 eV against a measured 8.9 (Afanas'ev and Stesmans, 2000), and MgO's barriers on GaN are 2.3 eV for holes and 0.1 for electrons, against a measured 1.2 and 2.8 (Supardan and colleagues, 2019)."], "quench_ps": 13.8, "partly_crystallised": false, "strongest_bragg_peak_of_the_cations": 0.197, "barriers_ev": {"electrons": 0.087, "holes": 2.707}, "r2scan_gap_at_one_k_point_ev": 1.863, "largest_force_left_ev_angstrom": 0.037, "structure_from_learned_potential": {"lattice_angstrom": [[9.228, 5.328, 0.0], [-9.228, 5.328, 0.0], [0.0, 0.0, 45.558]], "sites_fractional": [["Si", 0.0033, 0.5047, 0.5998], ["Si", 0.1696, 0.8379, 0.6029], ["Si", 0.004, 0.0056, 0.6026], ["Si", 0.163, 0.3375, 0.6013], ["Si", 0.3386, 0.6769, 0.6032], ["Si", 0.3328, 0.171, 0.6014], ["Si", 0.4975, 0.5016, 0.601], ["Si", 0.6683, 0.8379, 0.6007], ["Si", 0.5033, 0.0027, 0.6013], ["Si", 0.6659, 0.338, 0.6007], ["Si", 0.8346, 0.6663, 0.6019], ["Si", 0.8357, 0.1754, 0.6001], ["C", 0.1708, 0.6726, 0.5881], ["C", 0.336, 0.0043, 0.5884], ["C", 0.1674, 0.1716, 0.5877], ["C", 0.3319, 0.5057, 0.5887], ["C", 0.5028, 0.8376, 0.5875], ["C", 0.4988, 0.336, 0.5871], ["C", 0.6682, 0.6699, 0.5882], ["C", 0.8358, 0.005, 0.5882], ["C", 0.6665, 0.1701, 0.5875], ["C", 0.8348, 0.5025, 0.5872], ["C", 0.0013, 0.8363, 0.589], ["C", 0.0006, 0.338, 0.5863], ["Si", 0.1678, 0.6679, 0.5465], ["Si", 0.3337, 0.0006, 0.5466], ["Si", 0.1668, 0.1674, 0.5464], ["Si", 0.3327, 0.5012, 0.5467], ["Si", 0.5, 0.8337, 0.5461], ["Si", 0.4994, 0.3335, 0.5461], ["Si", 0.6671, 0.6672, 0.5464], ["Si", 0.8339, 0.0007, 0.5464], ["Si", 0.6662, 0.167, 0.546], ["Si", 0.8335, 0.5005, 0.546], ["Si", 0.0003, 0.8338, 0.5469], ["Si", 0.0002, 0.334, 0.5455], ["C", 0.1667, 0.5, 0.5326], ["C", 0.3333, 0.8333, 0.5326], ["C", 0.1667, 1.0, 0.5326], ["C", 0.3333, 0.3333, 0.5326], ["C", 0.5, 0.6667, 0.5326], ["C", 0.5, 0.1667, 0.5326], ["C", 0.6667, 0.5, 0.5326], ["C", 0.8333, 0.8333, 0.5326], ["C", 0.6667, 1.0, 0.5326], ["C", 0.8333, 0.3333, 0.5326], ["C", 0.0, 0.6667, 0.5326], ["C", 0.0, 0.1667, 0.5326], ["Si", 0.1667, 0.5, 0.491], ["Si", 0.3333, 0.8333, 0.491], ["Si", 0.1667, 1.0, 0.491], ["Si", 0.3333, 0.3333, 0.491], ["Si", 0.5, 0.6667, 0.491], ["Si", 0.5, 0.1667, 0.491], ["Si", 0.6667, 0.5, 0.491], ["Si", 0.8333, 0.8333, 0.491], ["Si", 0.6667, 1.0, 0.491], ["Si", 0.8333, 0.3333, 0.491], ["Si", 0.0, 0.6667, 0.491], ["Si", 0.0, 0.1667, 0.491], ["C", 0.1667, 0.6667, 0.4771], ["C", 0.3333, 0.0, 0.4771], ["C", 0.1667, 0.1667, 0.4771], ["C", 0.3333, 0.5, 0.4771], ["C", 0.5, 0.8333, 0.4771], ["C", 0.5, 0.3333, 0.4771], ["C", 0.6667, 0.6667, 0.4771], ["C", 0.8333, 0.0, 0.4771], ["C", 0.6667, 0.1667, 0.4771], ["C", 0.8333, 0.5, 0.4771], ["C", 0.0, 0.8333, 0.4771], ["C", 0.0, 0.3333, 0.4771], ["Si", 0.1667, 0.6667, 0.4357], ["Si", 0.3333, 0.0, 0.4357], ["Si", 0.1667, 0.1667, 0.4357], ["Si", 0.3333, 0.5, 0.4357], ["Si", 0.5, 0.8333, 0.4357], ["Si", 0.5, 0.3333, 0.4357], ["Si", 0.6667, 0.6667, 0.4357], ["Si", 0.8333, 0.0, 0.4357], ["Si", 0.6667, 0.1667, 0.4357], ["Si", 0.8333, 0.5, 0.4357], ["Si", 0.0, 0.8333, 0.4357], ["Si", 0.0, 0.3333, 0.4357], ["C", 1.0, 0.5, 0.422], ["C", 0.1667, 0.8333, 0.422], ["C", 0.0, 0.0, 0.422], ["C", 0.1667, 0.3333, 0.422], ["C", 0.3333, 0.6667, 0.422], ["C", 0.3333, 0.1667, 0.422], ["C", 0.5, 0.5, 0.422], ["C", 0.6667, 0.8333, 0.422], ["C", 0.5, 1.0, 0.422], ["C", 0.6667, 0.3333, 0.422], ["C", 0.8333, 0.6667, 0.422], ["C", 0.8333, 0.1667, 0.422], ["Si", 1.0, 0.5, 0.3805], ["Si", 0.1667, 0.8333, 0.3805], ["Si", 0.0, 0.0, 0.3805], ["Si", 0.1667, 0.3333, 0.3805], ["Si", 0.3333, 0.6667, 0.3805], ["Si", 0.3333, 0.1667, 0.3805], ["Si", 0.5, 0.5, 0.3805], ["Si", 0.6667, 0.8333, 0.3805], ["Si", 0.5, 1.0, 0.3805], ["Si", 0.6667, 0.3333, 0.3805], ["Si", 0.8333, 0.6667, 0.3805], ["Si", 0.8333, 0.1667, 0.3805], ["C", 0.1667, 0.6667, 0.3666], ["C", 0.3333, 0.0, 0.3666], ["C", 0.1667, 0.1667, 0.3666], ["C", 0.3333, 0.5, 0.3666], ["C", 0.5, 0.8333, 0.3666], ["C", 0.5, 0.3333, 0.3666], ["C", 0.6667, 0.6667, 0.3666], ["C", 0.8333, 0.0, 0.3666], ["C", 0.6667, 0.1667, 0.3666], ["C", 0.8333, 0.5, 0.3666], ["C", 0.0, 0.8333, 0.3666], ["C", 0.0, 0.3333, 0.3666], ["H", 0.1667, 0.6667, 0.3431], ["H", 0.3333, 0.0, 0.3431], ["H", 0.1667, 0.1667, 0.3431], ["H", 0.3333, 0.5, 0.3431], ["H", 0.5, 0.8333, 0.3431], ["H", 0.5, 0.3333, 0.3431], ["H", 0.6667, 0.6667, 0.3431], ["H", 0.8333, 0.0, 0.3431], ["H", 0.6667, 0.1667, 0.3431], ["H", 0.8333, 0.5, 0.3431], ["H", 0.0, 0.8333, 0.3431], ["H", 0.0, 0.3333, 0.3431], ["Si", 0.0008, 0.5043, 0.9991], ["Si", 0.1701, 0.837, 0.9981], ["Si", 0.9941, 0.0006, 0.999], ["Si", 0.1654, 0.3338, 0.001], ["Si", 0.329, 0.6631, 0.0008], ["Si", 0.3327, 0.1679, 0.9978], ["Si", 0.498, 0.501, 0.9998], ["Si", 0.6604, 0.831, 0.0009], ["Si", 0.5006, 0.0034, 0.0014], ["Si", 0.6696, 0.3381, 0.9977], ["Si", 0.8324, 0.6673, 0.9983], ["Si", 0.8334, 0.1729, 0.0023], ["C", 0.167, 0.669, 0.0139], ["C", 0.3341, 0.0045, 0.0133], ["C", 0.1644, 0.1654, 0.0127], ["C", 0.3327, 0.4994, 0.0144], ["C", 0.4959, 0.8324, 0.0141], ["C", 0.4987, 0.3347, 0.0122], ["C", 0.665, 0.6669, 0.0133], ["C", 0.8287, 1.0, 0.0138], ["C", 0.6662, 0.1703, 0.0143], ["C", 0.8344, 0.5033, 0.0136], ["C", 0.9996, 0.8361, 0.012], ["C", 0.0017, 0.3375, 0.0144], ["Si", 0.1664, 0.6672, 0.055], ["Si", 0.3332, 0.0011, 0.0548], ["Si", 0.1664, 0.1659, 0.0547], ["Si", 0.3333, 0.4997, 0.0556], ["Si", 0.499, 0.833, 0.0555], ["Si", 0.4998, 0.3334, 0.0543], ["Si", 0.6665, 0.6662, 0.055], ["Si", 0.8326, 0.9996, 0.0554], ["Si", 0.6665, 0.168, 0.0554], ["Si", 0.8337, 0.5007, 0.0546], ["Si", 0.0, 0.8336, 0.0542], ["Si", 0.0005, 0.3347, 0.0555], ["C", 0.1667, 0.5, 0.069], ["C", 0.3333, 0.8333, 0.069], ["C", 0.1667, 1.0, 0.069], ["C", 0.3333, 0.3333, 0.069], ["C", 0.5, 0.6667, 0.069], ["C", 0.5, 0.1667, 0.069], ["C", 0.6667, 0.5, 0.069], ["C", 0.8333, 0.8333, 0.069], ["C", 0.6667, 1.0, 0.069], ["C", 0.8333, 0.3333, 0.069], ["C", 0.0, 0.6667, 0.069], ["C", 0.0, 0.1667, 0.069], ["Si", 0.1667, 0.5, 0.1105], ["Si", 0.3333, 0.8333, 0.1105], ["Si", 0.1667, 1.0, 0.1105], ["Si", 0.3333, 0.3333, 0.1105], ["Si", 0.5, 0.6667, 0.1105], ["Si", 0.5, 0.1667, 0.1105], ["Si", 0.6667, 0.5, 0.1105], ["Si", 0.8333, 0.8333, 0.1105], ["Si", 0.6667, 1.0, 0.1105], ["Si", 0.8333, 0.3333, 0.1105], ["Si", 0.0, 0.6667, 0.1105], ["Si", 0.0, 0.1667, 0.1105], ["C", 0.1667, 0.6667, 0.1244], ["C", 0.3333, 0.0, 0.1244], ["C", 0.1667, 0.1667, 0.1244], ["C", 0.3333, 0.5, 0.1244], ["C", 0.5, 0.8333, 0.1244], ["C", 0.5, 0.3333, 0.1244], ["C", 0.6667, 0.6667, 0.1244], ["C", 0.8333, 0.0, 0.1244], ["C", 0.6667, 0.1667, 0.1244], ["C", 0.8333, 0.5, 0.1244], ["C", 0.0, 0.8333, 0.1244], ["C", 0.0, 0.3333, 0.1244], ["Si", 0.1667, 0.6667, 0.1658], ["Si", 0.3333, 0.0, 0.1658], ["Si", 0.1667, 0.1667, 0.1658], ["Si", 0.3333, 0.5, 0.1658], ["Si", 0.5, 0.8333, 0.1658], ["Si", 0.5, 0.3333, 0.1658], ["Si", 0.6667, 0.6667, 0.1658], ["Si", 0.8333, 0.0, 0.1658], ["Si", 0.6667, 0.1667, 0.1658], ["Si", 0.8333, 0.5, 0.1658], ["Si", 0.0, 0.8333, 0.1658], ["Si", 0.0, 0.3333, 0.1658], ["C", 1.0, 0.5, 0.1795], ["C", 0.1667, 0.8333, 0.1795], ["C", 0.0, 0.0, 0.1795], ["C", 0.1667, 0.3333, 0.1795], ["C", 0.3333, 0.6667, 0.1795], ["C", 0.3333, 0.1667, 0.1795], ["C", 0.5, 0.5, 0.1795], ["C", 0.6667, 0.8333, 0.1795], ["C", 0.5, 1.0, 0.1795], ["C", 0.6667, 0.3333, 0.1795], ["C", 0.8333, 0.6667, 0.1795], ["C", 0.8333, 0.1667, 0.1795], ["Si", 1.0, 0.5, 0.2211], ["Si", 0.1667, 0.8333, 0.2211], ["Si", 0.0, 0.0, 0.2211], ["Si", 0.1667, 0.3333, 0.2211], ["Si", 0.3333, 0.6667, 0.2211], ["Si", 0.3333, 0.1667, 0.2211], ["Si", 0.5, 0.5, 0.2211], ["Si", 0.6667, 0.8333, 0.2211], ["Si", 0.5, 1.0, 0.2211], ["Si", 0.6667, 0.3333, 0.2211], ["Si", 0.8333, 0.6667, 0.2211], ["Si", 0.8333, 0.1667, 0.2211], ["C", 0.1667, 0.6667, 0.2349], ["C", 0.3333, 0.0, 0.2349], ["C", 0.1667, 0.1667, 0.2349], ["C", 0.3333, 0.5, 0.2349], ["C", 0.5, 0.8333, 0.2349], ["C", 0.5, 0.3333, 0.2349], ["C", 0.6667, 0.6667, 0.2349], ["C", 0.8333, 0.0, 0.2349], ["C", 0.6667, 0.1667, 0.2349], ["C", 0.8333, 0.5, 0.2349], ["C", 0.0, 0.8333, 0.2349], ["C", 0.0, 0.3333, 0.2349], ["H", 0.1667, 0.6667, 0.2584], ["H", 0.3333, 0.0, 0.2584], ["H", 0.1667, 0.1667, 0.2584], ["H", 0.3333, 0.5, 0.2584], ["H", 0.5, 0.8333, 0.2584], ["H", 0.5, 0.3333, 0.2584], ["H", 0.6667, 0.6667, 0.2584], ["H", 0.8333, 0.0, 0.2584], ["H", 0.6667, 0.1667, 0.2584], ["H", 0.8333, 0.5, 0.2584], ["H", 0.0, 0.8333, 0.2584], ["H", 0.0, 0.3333, 0.2584], ["O", 0.4824, 0.4376, 0.794], ["Mg", 0.3, 0.4236, 0.7782], ["Ge", 0.5132, 0.7848, 0.8863], ["Ge", 0.0132, 0.3781, 0.7484], ["O", 0.0137, 0.184, 0.9137], ["O", 0.5266, 0.3299, 0.7408], ["O", 0.9332, 0.4844, 0.7446], ["O", 0.3585, 0.3442, 0.9134], ["Mg", 0.1676, 0.1928, 0.6623], ["Ge", 0.0435, 0.8215, 0.8996], ["O", 0.3548, 0.7076, 0.6394], ["O", 0.4768, 0.6271, 0.7437], ["O", 0.0348, 0.673, 0.9142], ["O", 0.3324, 0.2968, 0.6922], ["O", 0.905, 0.8707, 0.9003], ["Mg", 0.6264, 0.5712, 0.8228], ["O", 0.0091, 0.5141, 0.9635], ["O", 0.2986, 0.0419, 0.7262], ["Mg", 0.5624, 0.1023, 0.8769], ["O", 0.7072, 0.7696, 0.806], ["Ge", 0.6948, 0.4646, 0.8734], ["O", 0.7334, 0.0091, 0.9223], ["Ge", 0.1881, 0.2273, 0.838], ["O", 0.0535, 0.5852, 0.827], ["O", 0.8433, 0.1872, 0.9664], ["O", 0.8396, 0.189, 0.6361], ["Mg", 0.671, 0.1912, 0.6625], ["O", 0.1744, 0.8935, 0.8102], ["O", 0.4705, 0.1377, 0.9083], ["O", 0.1844, 0.8434, 0.6383], ["O", 0.2429, 0.3945, 0.8552], ["O", 0.5598, 0.6617, 0.9023], ["O", 0.5308, 0.4697, 0.8611], ["Mg", 0.9487, 0.6605, 0.7292], ["O", 0.6595, 0.339, 0.6363], ["Mg", 0.3064, 0.5257, 0.7091], ["O", 0.1391, 0.33, 0.6372], ["Mg", 0.6588, 0.7212, 0.7212], ["Ge", 0.8314, 0.0777, 0.7093], ["O", 0.4406, 0.8385, 0.9158], ["Ge", 0.3174, 0.4771, 0.9453], ["O", 0.3231, 0.6148, 0.7928], ["Mg", 0.9482, 0.1522, 0.7889], ["O", 0.6669, 0.8416, 0.6376], ["O", 0.1799, 0.3888, 0.7409], ["O", 0.6738, 0.0264, 0.6836], ["Ge", 0.2955, 0.8591, 0.7282], ["O", 0.3735, 0.1343, 0.7868], ["Ge", 0.0085, 0.719, 0.8322], ["O", 0.8445, 0.3685, 0.6779], ["O", 0.9742, 0.0078, 0.9627], ["O", 0.3228, 0.6411, 0.9641], ["Ge", 0.5248, 0.3128, 0.7793], ["O", 0.6734, 0.523, 0.6842], ["O", 0.6412, 0.8198, 0.9642], ["Ge", 0.392, 0.4893, 0.883], ["Ge", 0.0258, 0.0573, 0.8921], ["Ge", 0.5744, 0.9186, 0.9435], ["O", 0.8198, 0.9119, 0.7044], ["Ge", 0.4993, 0.8418, 0.6665], ["O", 0.1723, 0.0317, 0.9066], ["Mg", 0.8423, 0.5044, 0.942], ["O", 0.3263, 0.1711, 0.6377], ["O", 0.3267, 0.1698, 0.9617], ["O", 0.6923, 0.3063, 0.862], ["O", 0.0081, 0.0199, 0.6383], ["O", 0.3491, 0.8606, 0.6871], ["Ge", 0.3857, 0.7087, 0.7597], ["Ge", 0.8974, 0.096, 0.9433], ["Ge", 0.8318, 0.5324, 0.6693], ["O", 0.5115, 0.001, 0.6386], ["O", 0.8755, 0.181, 0.741], ["Mg", 0.6877, 0.2078, 0.8225], ["O", 0.9966, 0.3608, 0.7865], ["Mg", 0.6964, 0.9216, 0.8291], ["O", 0.2803, 0.5244, 0.911], ["O", 0.6235, 0.9409, 0.867], ["O", 0.822, 0.649, 0.638], ["Mg", 0.8383, 0.0118, 0.6558], ["O", 0.4861, 0.5108, 0.9624], ["O", 0.9875, 0.6637, 0.6867], ["O", 0.5012, 0.1837, 0.6832], ["O", 0.8084, 0.6069, 0.8477], ["O", 0.0895, 0.8386, 0.8622], ["O", 0.4414, 0.8969, 0.7545], ["Mg", 0.6678, 0.6371, 0.9352], ["O", 0.5201, 0.7074, 0.6859], ["Mg", 0.6431, 0.659, 0.658], ["O", 0.6805, 0.3466, 0.9631], ["Mg", 0.1659, 0.9779, 0.7693], ["O", 0.9743, 0.1896, 0.6826], ["Ge", 0.4157, 0.2161, 0.713], ["O", 0.9748, 0.9754, 0.7765], ["O", 0.1866, 0.8389, 0.9634], ["Mg", 0.5003, 0.349, 0.6602], ["Mg", 0.1772, 0.6788, 0.9425], ["O", 0.162, 0.245, 0.8014], ["O", 0.3071, 0.1647, 0.8462], ["O", 0.1285, 0.8103, 0.7452], ["O", 0.2587, 0.6682, 0.7301], ["Ge", 0.3525, 0.1773, 0.9238], ["Ge", 0.3319, 0.0469, 0.8229], ["O", 0.818, 0.6612, 0.9628], ["Mg", 0.1625, 0.6785, 0.6652], ["O", 0.7807, 0.1016, 0.8121], ["Ge", 0.8433, 0.7935, 0.7804], ["O", 0.5092, 0.0036, 0.9653], ["O", 0.4946, 0.4981, 0.6363], ["O", 0.4852, 0.0509, 0.8355], ["O", 0.1727, 0.3381, 0.9646], ["O", 0.0114, 0.5067, 0.6359], ["O", 0.7952, 0.7009, 0.7469], ["O", 0.915, 0.6886, 0.7969], ["O", 0.1497, 0.4956, 0.6821], ["O", 0.0226, 0.0963, 0.8552], ["Ge", 0.0051, 0.3615, 0.6621], ["O", 0.3991, 0.6539, 0.8605], ["Mg", 0.3438, 0.0112, 0.6592], ["Mg", 0.9095, 0.4885, 0.7899], ["Mg", 0.2285, 0.5698, 0.8318], ["O", 0.6892, 0.3481, 0.7945], ["O", 0.7251, 0.5173, 0.9094]]}, "structure_after_r2scan": {"lattice_angstrom": [[9.228, 5.328, 0.0], [-9.228, 5.328, 0.0], [0.0, 0.0, 45.558]], "sites_fractional": [["Si", 0.0016, 0.5003, 0.6001], ["Si", 0.1677, 0.8331, 0.6032], ["Si", 0.0029, 0.001, 0.6025], ["Si", 0.1615, 0.3326, 0.6016], ["Si", 0.3371, 0.6722, 0.6031], ["Si", 0.3314, 0.1665, 0.6017], ["Si", 0.4958, 0.497, 0.6014], ["Si", 0.6656, 0.8331, 0.6005], ["Si", 0.502, 0.9989, 0.6015], ["Si", 0.6658, 0.3355, 0.6012], ["Si", 0.8334, 0.6628, 0.602], ["Si", 0.8345, 0.1718, 0.6001], ["C", 0.1689, 0.6682, 0.5883], ["C", 0.3345, 0.0003, 0.5886], ["C", 0.1666, 0.1678, 0.5878], ["C", 0.3307, 0.5014, 0.589], ["C", 0.5011, 0.8341, 0.5874], ["C", 0.4982, 0.3324, 0.5875], ["C", 0.6666, 0.666, 0.5883], ["C", 0.834, 0.0013, 0.5884], ["C", 0.6655, 0.1675, 0.5878], ["C", 0.834, 0.4995, 0.5874], ["C", 0.0, 0.8324, 0.589], ["C", 0.9997, 0.3345, 0.5865], ["Si", 0.1674, 0.6671, 0.5466], ["Si", 0.3335, 0.0, 0.5467], ["Si", 0.1668, 0.1669, 0.5464], ["Si", 0.3324, 0.5003, 0.5468], ["Si", 0.4997, 0.8332, 0.5461], ["Si", 0.4994, 0.3328, 0.5463], ["Si", 0.6668, 0.6665, 0.5465], ["Si", 0.8336, 0.0001, 0.5465], ["Si", 0.666, 0.1667, 0.5462], ["Si", 0.8334, 0.5, 0.5461], ["Si", 0.0001, 0.833, 0.547], ["Si", 0.0001, 0.3336, 0.5457], ["C", 0.1667, 0.5, 0.5326], ["C", 0.3333, 0.8333, 0.5326], ["C", 0.1667, 1.0, 0.5326], ["C", 0.3333, 0.3333, 0.5326], ["C", 0.5, 0.6667, 0.5326], ["C", 0.5, 0.1667, 0.5326], ["C", 0.6667, 0.5, 0.5326], ["C", 0.8333, 0.8333, 0.5326], ["C", 0.6667, 1.0, 0.5326], ["C", 0.8333, 0.3333, 0.5326], ["C", 0.0, 0.6667, 0.5326], ["C", 0.0, 0.1667, 0.5326], ["Si", 0.1667, 0.5, 0.491], ["Si", 0.3333, 0.8333, 0.491], ["Si", 0.1667, 1.0, 0.491], ["Si", 0.3333, 0.3333, 0.491], ["Si", 0.5, 0.6667, 0.491], ["Si", 0.5, 0.1667, 0.491], ["Si", 0.6667, 0.5, 0.491], ["Si", 0.8333, 0.8333, 0.491], ["Si", 0.6667, 1.0, 0.491], ["Si", 0.8333, 0.3333, 0.491], ["Si", 0.0, 0.6667, 0.491], ["Si", 0.0, 0.1667, 0.491], ["C", 0.1667, 0.6667, 0.4771], ["C", 0.3333, 0.0, 0.4771], ["C", 0.1667, 0.1667, 0.4771], ["C", 0.3333, 0.5, 0.4771], ["C", 0.5, 0.8333, 0.4771], ["C", 0.5, 0.3333, 0.4771], ["C", 0.6667, 0.6667, 0.4771], ["C", 0.8333, 0.0, 0.4771], ["C", 0.6667, 0.1667, 0.4771], ["C", 0.8333, 0.5, 0.4771], ["C", 0.0, 0.8333, 0.4771], ["C", 0.0, 0.3333, 0.4771], ["Si", 0.1667, 0.6667, 0.4357], ["Si", 0.3333, 0.0, 0.4357], ["Si", 0.1667, 0.1667, 0.4357], ["Si", 0.3333, 0.5, 0.4357], ["Si", 0.5, 0.8333, 0.4357], ["Si", 0.5, 0.3333, 0.4357], ["Si", 0.6667, 0.6667, 0.4357], ["Si", 0.8333, 0.0, 0.4357], ["Si", 0.6667, 0.1667, 0.4357], ["Si", 0.8333, 0.5, 0.4357], ["Si", 0.0, 0.8333, 0.4357], ["Si", 0.0, 0.3333, 0.4357], ["C", 1.0, 0.5, 0.422], ["C", 0.1667, 0.8333, 0.422], ["C", 0.0, 0.0, 0.422], ["C", 0.1667, 0.3333, 0.422], ["C", 0.3333, 0.6667, 0.422], ["C", 0.3333, 0.1667, 0.422], ["C", 0.5, 0.5, 0.422], ["C", 0.6667, 0.8333, 0.422], ["C", 0.5, 1.0, 0.422], ["C", 0.6667, 0.3333, 0.422], ["C", 0.8333, 0.6667, 0.422], ["C", 0.8333, 0.1667, 0.422], ["Si", 1.0, 0.5, 0.3805], ["Si", 0.1667, 0.8333, 0.3805], ["Si", 0.0, 0.0, 0.3805], ["Si", 0.1667, 0.3333, 0.3805], ["Si", 0.3333, 0.6667, 0.3805], ["Si", 0.3333, 0.1667, 0.3805], ["Si", 0.5, 0.5, 0.3805], ["Si", 0.6667, 0.8333, 0.3805], ["Si", 0.5, 1.0, 0.3805], ["Si", 0.6667, 0.3333, 0.3805], ["Si", 0.8333, 0.6667, 0.3805], ["Si", 0.8333, 0.1667, 0.3805], ["C", 0.1667, 0.6667, 0.3666], ["C", 0.3333, 0.0, 0.3666], ["C", 0.1667, 0.1667, 0.3666], ["C", 0.3333, 0.5, 0.3666], ["C", 0.5, 0.8333, 0.3666], ["C", 0.5, 0.3333, 0.3666], ["C", 0.6667, 0.6667, 0.3666], ["C", 0.8333, 0.0, 0.3666], ["C", 0.6667, 0.1667, 0.3666], ["C", 0.8333, 0.5, 0.3666], ["C", 0.0, 0.8333, 0.3666], ["C", 0.0, 0.3333, 0.3666], ["H", 0.1667, 0.6667, 0.3431], ["H", 0.3333, 0.0, 0.3431], ["H", 0.1667, 0.1667, 0.3431], ["H", 0.3333, 0.5, 0.3431], ["H", 0.5, 0.8333, 0.3431], ["H", 0.5, 0.3333, 0.3431], ["H", 0.6667, 0.6667, 0.3431], ["H", 0.8333, 0.0, 0.3431], ["H", 0.6667, 0.1667, 0.3431], ["H", 0.8333, 0.5, 0.3431], ["H", 0.0, 0.8333, 0.3431], ["H", 0.0, 0.3333, 0.3431], ["Si", 0.0015, 0.5006, 0.0001], ["Si", 0.1695, 0.8354, 0.9986], ["Si", 0.9942, 0.9973, 0.9991], ["Si", 0.1655, 0.3307, 0.0012], ["Si", 0.33, 0.6619, 0.0017], ["Si", 0.3341, 0.1642, 0.9974], ["Si", 0.4987, 0.498, 0.0003], ["Si", 0.6616, 0.8291, 0.0011], ["Si", 0.5009, 0.9995, 0.0011], ["Si", 0.669, 0.3343, 0.9981], ["Si", 0.8328, 0.6633, 0.9982], ["Si", 0.8349, 0.17, 0.0019], ["C", 0.1673, 0.6673, 0.0141], ["C", 0.3351, 0.0018, 0.0133], ["C", 0.1654, 0.1626, 0.0123], ["C", 0.3331, 0.4973, 0.0145], ["C", 0.4967, 0.8301, 0.0143], ["C", 0.4988, 0.3317, 0.0123], ["C", 0.666, 0.6646, 0.0131], ["C", 0.8296, 0.9981, 0.0138], ["C", 0.6668, 0.167, 0.0139], ["C", 0.8344, 0.4999, 0.0138], ["C", 0.999, 0.833, 0.012], ["C", 0.0019, 0.3342, 0.0146], ["Si", 0.1665, 0.667, 0.0552], ["Si", 0.3336, 0.0008, 0.0548], ["Si", 0.1666, 0.1653, 0.0546], ["Si", 0.3332, 0.4994, 0.0557], ["Si", 0.4991, 0.8327, 0.0556], ["Si", 0.4997, 0.3327, 0.0544], ["Si", 0.6668, 0.6659, 0.055], ["Si", 0.8326, 0.9993, 0.0553], ["Si", 0.6667, 0.1673, 0.0552], ["Si", 0.8336, 0.5001, 0.0548], ["Si", 0.9998, 0.833, 0.0543], ["Si", 0.0004, 0.3339, 0.0556], ["C", 0.1667, 0.5, 0.069], ["C", 0.3333, 0.8333, 0.069], ["C", 0.1667, 1.0, 0.069], ["C", 0.3333, 0.3333, 0.069], ["C", 0.5, 0.6667, 0.069], ["C", 0.5, 0.1667, 0.069], ["C", 0.6667, 0.5, 0.069], ["C", 0.8333, 0.8333, 0.069], ["C", 0.6667, 1.0, 0.069], ["C", 0.8333, 0.3333, 0.069], ["C", 0.0, 0.6667, 0.069], ["C", 0.0, 0.1667, 0.069], ["Si", 0.1667, 0.5, 0.1105], ["Si", 0.3333, 0.8333, 0.1105], ["Si", 0.1667, 1.0, 0.1105], ["Si", 0.3333, 0.3333, 0.1105], ["Si", 0.5, 0.6667, 0.1105], ["Si", 0.5, 0.1667, 0.1105], ["Si", 0.6667, 0.5, 0.1105], ["Si", 0.8333, 0.8333, 0.1105], ["Si", 0.6667, 1.0, 0.1105], ["Si", 0.8333, 0.3333, 0.1105], ["Si", 0.0, 0.6667, 0.1105], ["Si", 0.0, 0.1667, 0.1105], ["C", 0.1667, 0.6667, 0.1244], ["C", 0.3333, 0.0, 0.1244], ["C", 0.1667, 0.1667, 0.1244], ["C", 0.3333, 0.5, 0.1244], ["C", 0.5, 0.8333, 0.1244], ["C", 0.5, 0.3333, 0.1244], ["C", 0.6667, 0.6667, 0.1244], ["C", 0.8333, 0.0, 0.1244], ["C", 0.6667, 0.1667, 0.1244], ["C", 0.8333, 0.5, 0.1244], ["C", 0.0, 0.8333, 0.1244], ["C", 0.0, 0.3333, 0.1244], ["Si", 0.1667, 0.6667, 0.1658], ["Si", 0.3333, 0.0, 0.1658], ["Si", 0.1667, 0.1667, 0.1658], ["Si", 0.3333, 0.5, 0.1658], ["Si", 0.5, 0.8333, 0.1658], ["Si", 0.5, 0.3333, 0.1658], ["Si", 0.6667, 0.6667, 0.1658], ["Si", 0.8333, 0.0, 0.1658], ["Si", 0.6667, 0.1667, 0.1658], ["Si", 0.8333, 0.5, 0.1658], ["Si", 0.0, 0.8333, 0.1658], ["Si", 0.0, 0.3333, 0.1658], ["C", 1.0, 0.5, 0.1795], ["C", 0.1667, 0.8333, 0.1795], ["C", 0.0, 0.0, 0.1795], ["C", 0.1667, 0.3333, 0.1795], ["C", 0.3333, 0.6667, 0.1795], ["C", 0.3333, 0.1667, 0.1795], ["C", 0.5, 0.5, 0.1795], ["C", 0.6667, 0.8333, 0.1795], ["C", 0.5, 1.0, 0.1795], ["C", 0.6667, 0.3333, 0.1795], ["C", 0.8333, 0.6667, 0.1795], ["C", 0.8333, 0.1667, 0.1795], ["Si", 1.0, 0.5, 0.2211], ["Si", 0.1667, 0.8333, 0.2211], ["Si", 0.0, 0.0, 0.2211], ["Si", 0.1667, 0.3333, 0.2211], ["Si", 0.3333, 0.6667, 0.2211], ["Si", 0.3333, 0.1667, 0.2211], ["Si", 0.5, 0.5, 0.2211], ["Si", 0.6667, 0.8333, 0.2211], ["Si", 0.5, 1.0, 0.2211], ["Si", 0.6667, 0.3333, 0.2211], ["Si", 0.8333, 0.6667, 0.2211], ["Si", 0.8333, 0.1667, 0.2211], ["C", 0.1667, 0.6667, 0.2349], ["C", 0.3333, 0.0, 0.2349], ["C", 0.1667, 0.1667, 0.2349], ["C", 0.3333, 0.5, 0.2349], ["C", 0.5, 0.8333, 0.2349], ["C", 0.5, 0.3333, 0.2349], ["C", 0.6667, 0.6667, 0.2349], ["C", 0.8333, 0.0, 0.2349], ["C", 0.6667, 0.1667, 0.2349], ["C", 0.8333, 0.5, 0.2349], ["C", 0.0, 0.8333, 0.2349], ["C", 0.0, 0.3333, 0.2349], ["H", 0.1667, 0.6667, 0.2584], ["H", 0.3333, 0.0, 0.2584], ["H", 0.1667, 0.1667, 0.2584], ["H", 0.3333, 0.5, 0.2584], ["H", 0.5, 0.8333, 0.2584], ["H", 0.5, 0.3333, 0.2584], ["H", 0.6667, 0.6667, 0.2584], ["H", 0.8333, 0.0, 0.2584], ["H", 0.6667, 0.1667, 0.2584], ["H", 0.8333, 0.5, 0.2584], ["H", 0.0, 0.8333, 0.2584], ["H", 0.0, 0.3333, 0.2584], ["O", 0.4936, 0.4136, 0.7944], ["Mg", 0.3166, 0.4047, 0.7764], ["Ge", 0.5236, 0.7584, 0.8867], ["Ge", 0.0105, 0.3435, 0.7492], ["O", 0.0164, 0.1688, 0.9128], ["O", 0.5304, 0.3129, 0.7409], ["O", 0.9427, 0.4608, 0.7459], ["O", 0.3832, 0.3158, 0.9092], ["Mg", 0.1624, 0.1804, 0.6622], ["Ge", 0.0516, 0.8074, 0.8981], ["O", 0.3523, 0.6997, 0.6394], ["O", 0.4769, 0.5933, 0.7428], ["O", 0.0406, 0.6605, 0.9142], ["O", 0.3291, 0.2819, 0.6935], ["O", 0.9138, 0.8568, 0.8975], ["Mg", 0.6443, 0.5462, 0.8222], ["O", 0.0129, 0.5082, 0.9646], ["O", 0.3049, 0.0254, 0.7272], ["Mg", 0.5753, 0.0751, 0.8775], ["O", 0.7157, 0.7419, 0.8057], ["Ge", 0.7102, 0.4393, 0.8726], ["O", 0.7339, 0.0066, 0.9221], ["Ge", 0.2121, 0.2077, 0.8372], ["O", 0.0718, 0.5645, 0.8261], ["O", 0.8502, 0.1845, 0.9659], ["O", 0.8375, 0.1829, 0.6364], ["Mg", 0.6672, 0.1784, 0.6624], ["O", 0.188, 0.8691, 0.8093], ["O", 0.4716, 0.0933, 0.9096], ["O", 0.181, 0.8345, 0.6386], ["O", 0.2652, 0.3735, 0.8547], ["O", 0.5706, 0.6345, 0.9021], ["O", 0.5512, 0.4499, 0.8601], ["Mg", 0.9556, 0.6337, 0.7293], ["O", 0.6625, 0.3381, 0.6372], ["Mg", 0.3011, 0.4985, 0.7081], ["O", 0.1346, 0.3188, 0.6374], ["Mg", 0.6612, 0.6793, 0.7197], ["Ge", 0.8247, 0.051, 0.7089], ["O", 0.4468, 0.811, 0.9156], ["Ge", 0.3197, 0.4825, 0.9473], ["O", 0.3357, 0.5941, 0.792], ["Mg", 0.9604, 0.1234, 0.792], ["O", 0.6618, 0.8336, 0.6376], ["O", 0.1796, 0.3623, 0.7411], ["O", 0.6694, 0.009, 0.6833], ["Ge", 0.3026, 0.8385, 0.7277], ["O", 0.3891, 0.1096, 0.7864], ["Ge", 0.026, 0.6979, 0.8313], ["O", 0.8385, 0.3551, 0.6785], ["O", 0.973, 0.9998, 0.9626], ["O", 0.3226, 0.6405, 0.9644], ["Ge", 0.5357, 0.2898, 0.7792], ["O", 0.6723, 0.5182, 0.6851], ["O", 0.6422, 0.8178, 0.9646], ["Ge", 0.4098, 0.4606, 0.8833], ["Ge", 0.0366, 0.0452, 0.8918], ["Ge", 0.575, 0.9112, 0.9431], ["O", 0.8127, 0.8855, 0.7043], ["Ge", 0.4982, 0.8272, 0.6665], ["O", 0.1791, 0.0133, 0.9067], ["Mg", 0.8489, 0.4906, 0.9426], ["O", 0.3249, 0.164, 0.6381], ["O", 0.3329, 0.1628, 0.961], ["O", 0.7036, 0.2777, 0.862], ["O", 0.0052, 0.0104, 0.6382], ["O", 0.3503, 0.8474, 0.687], ["Ge", 0.3935, 0.6849, 0.7584], ["Ge", 0.8981, 0.0877, 0.9427], ["Ge", 0.8264, 0.5192, 0.6683], ["O", 0.5102, 0.9949, 0.6386], ["O", 0.868, 0.1529, 0.7407], ["Mg", 0.7001, 0.1801, 0.822], ["O", 0.9953, 0.3255, 0.7874], ["Mg", 0.6847, 0.8837, 0.828], ["O", 0.2932, 0.496, 0.9105], ["O", 0.6363, 0.9146, 0.8677], ["O", 0.8191, 0.6431, 0.6382], ["Mg", 0.8354, 0.0048, 0.6544], ["O", 0.485, 0.5037, 0.9627], ["O", 0.9828, 0.6465, 0.6864], ["O", 0.4989, 0.1726, 0.683], ["O", 0.8273, 0.5801, 0.8472], ["O", 0.1055, 0.8163, 0.8615], ["O", 0.4495, 0.8742, 0.7537], ["Mg", 0.6631, 0.5942, 0.9349], ["O", 0.5156, 0.6913, 0.6856], ["Mg", 0.6439, 0.6528, 0.6577], ["O", 0.6779, 0.342, 0.9633], ["Mg", 0.1771, 0.9579, 0.7686], ["O", 0.9675, 0.1712, 0.6828], ["Ge", 0.4147, 0.1998, 0.7135], ["O", 0.9855, 0.9511, 0.7772], ["O", 0.1835, 0.8378, 0.9638], ["Mg", 0.4962, 0.3399, 0.6606], ["Mg", 0.1743, 0.6775, 0.9446], ["O", 0.1796, 0.2244, 0.8009], ["O", 0.3269, 0.1402, 0.8454], ["O", 0.1356, 0.7886, 0.7445], ["O", 0.2663, 0.6479, 0.7294], ["Ge", 0.3648, 0.1535, 0.9235], ["Ge", 0.3472, 0.0197, 0.8221], ["O", 0.8196, 0.6495, 0.9627], ["Mg", 0.1585, 0.6643, 0.6645], ["O", 0.7847, 0.0662, 0.8123], ["Ge", 0.8529, 0.7692, 0.7801], ["O", 0.5063, 0.993, 0.965], ["O", 0.4929, 0.4907, 0.6367], ["O", 0.4973, 0.0188, 0.8354], ["O", 0.1747, 0.3368, 0.9647], ["O", 0.006, 0.4968, 0.6363], ["O", 0.8027, 0.6754, 0.7469], ["O", 0.9268, 0.6659, 0.7968], ["O", 0.1433, 0.4788, 0.6823], ["O", 0.0453, 0.0838, 0.8547], ["Ge", 0.9975, 0.3472, 0.6622], ["O", 0.4136, 0.6322, 0.8601], ["Mg", 0.3423, 0.9997, 0.659], ["Mg", 0.9223, 0.4655, 0.7906], ["Mg", 0.2463, 0.5482, 0.8318], ["O", 0.6991, 0.3239, 0.7947], ["O", 0.7351, 0.4898, 0.9088]]}, "definitions": "The barrier for holes is the channel's valence edge less the insulator's, and that for electrons is the insulator's conduction edge less the channel's. By our own rule, the glass's valence edge passes over one filled level for every 20 anions, which in oxides usually puts it 0.2 to 0.7 eV under the highest, and with nitrogen can put it further. Its conduction edge passes over up to as many empty levels that are spread over fewer than ten atoms.", "run_times": ["r²SCAN and HSE06 on the channel's crystal (8 atoms): 8 s on 16 vCPUs (Intel Xeon).", "melt, quench and vibrations of the glass with PET-MAD, 6 runs (120 atoms): 2,277 to 2,876 s each on 4 vCPUs (AMD EPYC).", "r²SCAN relaxation of the glass in the DFT code, 6 runs (120 atoms): 166 to 656 s each on 16 vCPUs (AMD EPYC, Intel Xeon).", "levels of the glass in the DFT code, once with HSE06 and twice with dielectric-dependent PBE0, 6 runs (120 atoms): 335 to 704 s each on 16 vCPUs (AMD EPYC).", "melt and quench of the insulator on the channel with PET-MAD, 10 runs (290 atoms): 1,160 to 1,553 s each on 16 vCPUs (AMD EPYC).", "r²SCAN relaxation of the stack in the DFT code, 10 runs (386 atoms): 234 to 552 s each on 16 vCPUs (Intel Xeon)."]}